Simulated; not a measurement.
{"formula": "CeNiC2", "space_group": "Amm2", "property": "relaxed structure and ground state", "method": {"name": "PBE", "program": "dft", "in_general": "The crystal is relaxed with density functional theory in a plane-wave PAW code, using PBE, a GGA functional, with spin. DFT starts from a learned potential's guess (PET-MAD or PET-OMat) where that lies near the starting structure, and from the starting structure too where the guess goes far. A few collinear magnetic orders are tried wherever a moment survives, and the relaxation keeps the starting symmetry unless such an order lowers it. All this is at 0 K, for perfectly ordered crystals, without zero-point energy, spin–orbit coupling, a Hubbard U or long-range dispersion forces."}, "notes": ["Ce's 4f electrons are in the valence. Functionals often place such levels poorly, and we haven't tested PBE on them."], "structure": {"cell": {"a": 3.837, "b": 4.54, "c": 6.004}, "sites": [["Ce", "2a", 0, 0, 0], ["Ni", "2b", 0.5, 0, 0.3959], ["C", "4e", 0.5, 0.153, 0.7071]], "relaxed_in": "PBE", "starting_structure": "a calculated one from the Materials Project", "before_relaxation": {"space_group": "Amm2", "cell": {"a": 3.863, "b": 4.509, "c": 6.059}, "sites": [["Ce", "2a", 0, 0, 0], ["Ni", "2b", 0.5, 0, 0.3945], ["C", "4e", 0.5, 0.1526, 0.7037]]}}, "values": {"volume_Å3_per_atom": 13.07, "density_g_per_cm3": 7.07, "formation_energy_eV_per_atom": -0.231, "band_gap_eV": 0.0, "magnetic_order": "antiferromagnetic", "net_spin_moment_μB_per_formula_unit": 0.0, "largest_atomic_spin_moment_μB": 0.42}, "notes_on_the_results": {"notes": ["Relaxed CeNiC₂: space group Amm2, 4 atoms in the primitive cell, 13.07 Å³ per atom, 7.07 g/cm³", "Neighbours: Ce has 8 C (4 at 2.69 and 4 at 2.78 Å) and 6 Ni (4 at 3.04 and 2 at 3.05 Å). Ni has 4 C (2 at 1.94 and 2 at 1.99 Å) and 6 Ce (4 at 3.04 and 2 at 3.05 Å). C has 1 C at 1.39 Å, 2 Ni at 1.94 and 1.99 Å and 4 Ce (2 at 2.69 and 2 at 2.78 Å). The shortest Ce–Ce distance is 3.76 Å and Ni–Ni 3.76 Å.", "Formation energy: −0.231 eV per atom, from fcc Ce (space group Fm-3m), ferromagnetic fcc Ni (space group Fm-3m) and graphite (space group P6_3/mmc).", "Magnetism: undecided, since the lowest states are too close to rank with confidence. One has a net moment of 0.5 μB per formula unit, and the results here are for another, which is antiferromagnetic, with no net moment. Spins are parallel out to 3.76 Å, and opposed in all of the Ce–Ce pairs at 3.84 Å and in none at 4.54 Å. The spins form alternating (100) layers, 3.8 Å apart. The moments within atomic spheres, whose radii are about 0.4 of each atom's shortest bond and so grow with it, are Ce ±0.42 μB. DFT often gives a metal weak moments that the real one lacks, so these may not be real.", "This is the lowest state found from seven collinear starts. On the structure relaxed from parallel spins, rougher runs with fewer k-points give the states these energies in meV per Ce, by the share of Ce–Ce pairs that are opposed: this order (none at 3.76 Å and all at 3.84 Å), −4.3; half at 3.76 Å and all at 3.84 Å, −2.2; all at 3.76 Å and all at 3.84 Å, −2.0; all at 3.76 Å and none at 3.84 Å, −1.7; parallel, 0. With the full k-points, and relaxed only where that promised a gain, this state lies 4.0 meV per Ce below parallel spins. Relaxing this order promised next to no gain, so its structure is the one to which the parallel start relaxed. The list leaves out further states, from −0.2 up.", "Band gap (PBE): none, so it is a metal. The density of states at the Fermi level, averaged over about 0.1 eV, is 1.50 per eV per atom."]}, "run_times": {"this_calculation": ["PBE single point, 11 runs: from 3 s (4 atoms, 576 k-points, light settings) to 73 s (8 atoms, 300 k-points, spin-polarised, light settings) on 4 vCPUs (AMD EPYC), summing to 5.3 min.", "PBE single point (8 atoms, 2,268 k-points, spin-polarised): 75 s on 16 vCPUs (Intel Xeon).", "PBE relaxation, 2 runs (4 atoms, 672 k-points): 22 s (6 steps) and 1.8 min (spin-polarised, 8 steps) on 4 vCPUs (AMD EPYC).", "PBE relaxation, 3 runs (4 atoms, 5 steps): from 43 s (4,536 k-points) to 2.3 min (4,536 k-points, spin-polarised) on 16 vCPUs, summing to 5.1 min.", "PBE single point with band energies (8 atoms, 2,268 k-points, bands at 344 k-points, spin-polarised): 53 s on 16 vCPUs (AMD EPYC).", "Together these used 2.4 vCPU-hours."]}}